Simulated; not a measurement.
{"formula": "K3Ac2PuS6", "space_group": "C2/m", "property": "magnetic ground state among collinear orders", "method": {"name": "r²SCAN+rVV10", "program": "dft", "known_error": "On compounds of Ce, Yb and the actinides in our tests, it told rightly whether a magnet has a net moment or is an antiferromagnet in 29 of 41, and gave moments to 30 of 43 that have no magnetic order."}, "notes": ["The moments are spins alone, and a site's is that within a sphere whose radius is about 0.4 of its atom's shortest bond.", "The values with spin–orbit coupling rest on a further run, with no atom moved and the spins started along c. All the others leave it out. A small change in an actinide's spin doesn't show that the coupling matters little.", "A partly filled 5f shell has several states in r²SCAN, and a calculation can end in one that is up to 0.1 eV per atom above the lowest, with another gap and another ranking of the magnetic orders.", "The moments on plutonium are the spins alone, without the orbital moment, which opposes the spin and is usually as large or larger. The real moments on plutonium, and their order, may be quite different, or they may vanish. With five 5f electrons plutonium's real moment is about 1 μB at most, and with six it is zero, so a larger spin here doesn't mean a larger real moment.", "r²SCAN puts the filled 5f levels of plutonium too high and the empty ones too low, so the real gap may be much wider than r²SCAN's.", "With spin–orbit coupling a gap in r²SCAN+rVV10 is usually too narrow, so it needn't be nearer the real one than the gap without."], "caution": "Some of these results are doubtful; see the notes after them.", "values": {"magnetic_order": "ferromagnetic", "kind_of_order_is_decided_in_this_method": false, "net_moment_μB_per_formula_unit": 5.0, "magnetisation_T": 0.17, "site_moments_μB": {"Pu": 4.76}, "with_spin_orbit": {"sizes_of_spin_moments_μB": {"Pu": 4.59}, "net_spin_moment_μB_per_formula_unit": 4.86}, "without_it_on_the_same_k_points": {"sizes_of_spin_moments_μB": {"Pu": 4.76}, "net_spin_moment_μB_per_formula_unit": 5.0}, "list_of_orders": [{"order": "spins opposed in all of the Pu–Pu pairs at 7.47 Å, half at 7.49 Å and none at 7.69 Å", "energy_meV_per_magnetic_atom": -0.4}, {"order": "spins opposed in all of the Pu–Pu pairs at 7.47 Å, half at 7.49 Å and all at 7.69 Å", "energy_meV_per_magnetic_atom": -0.4}, {"order": "spins opposed in none of the Pu–Pu pairs at 7.47 Å, all at 7.49 Å and all at 7.69 Å", "energy_meV_per_magnetic_atom": -0.4}, {"order": "spins opposed in none of the Pu–Pu pairs at 7.47 Å, none at 7.49 Å and all at 7.69 Å", "energy_meV_per_magnetic_atom": -0.1}, {"order": "parallel spins", "energy_meV_per_magnetic_atom": 0}]}, "structure": {"cell": {"a": 7.473, "b": 12.994, "c": 7.688, "beta": 109}, "sites": [["K", "2a", 0, 0, 0], ["K", "4g", 0, 0.3334, 0], ["Ac", "4h", 0, 0.1667, 0.5], ["Pu", "2d", 0, 0.5, 0.5], ["S", "4i", 0.2524, 0, 0.7133], ["S", "8j", 0.2307, 0.3402, 0.7145]], "relaxed_in": "r²SCAN+rVV10", "starting_structure": "a calculated one from the Alexandria database"}, "ground_state": {"method": "r²SCAN+rVV10", "program": "dft", "energy_above_hull_meV_per_atom": 9}, "notes_on_the_results": {"notes": ["By their coarse meshes of k-points, the list's energies can be several meV off.", "The magnetic order is undecided, since the lowest states are too close to rank with confidence. One of them has opposed spins and no net moment, and the values are for another. The spins lie 7.5 Å or more apart and hardly couple, so they would be paramagnetic at all but the lowest temperatures.", "No state is clearly lower than this one, of those found from six collinear starts. The list's distances and energies, per Pu, are from rougher runs with fewer k-points, on the structure relaxed from parallel spins. With the two compared states relaxed and with the full k-points, the lowest of them lies 0.1 meV per Pu below this state, which is too little to count. The list leaves out further states, from +0.4 up."]}}